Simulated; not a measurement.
{"formula": "AgTaO3", "space_group": "R3c", "property": "second-order optical susceptibility", "method": {"name": "r²SCAN perturbation theory to third order, for the electrons at low frequency with the ions held", "program": "The DFT code, with our own scripts for the figures over directions", "known_error": "In our tests on 17 crystals with gaps over 1.5 eV in r²SCAN, a main entry was typically 15% from the one measured with infrared light and at worst 3 times it, in NaNO₂, and small entries were far rougher."}, "notes": ["The response has local fields but no excitons, and keeps r²SCAN's own gap, which is about 2.4 eV on its k-mesh, though a mesh can miss the band edges.", "d is half of χ⁽²⁾, in Voigt's notation with x along a and z along c. Symmetry, and Kleinman's at low frequency, gives the entries that aren't listed, and all change sign in the inverted crystal.", "A powder's d is Kurtz and Perry's root mean square over orientations, which ignores phase matching. The largest d is a size, without its sign.", "Miller's ratio is the powder's d over the cube of the mean linear susceptibility.", "The values leave out spin–orbit coupling.", "The remaining notes are on the crystal's structure and ground state.", "The crystal's structure is within 0.1 Å of space group R-3c.", "r²SCAN puts Cu's and Ag's filled d levels too high, so such a compound's gap is typically 0.8 to 1.5 eV too narrow, and can close."], "values": {"powder_d_pm_per_V": 2.56, "largest_d_with_pump_and_harmonic_polarised_alike_pm_per_V": 4.38, "light_polarised_for_that_d": "along c", "d_pm_per_V": {"d33": -4.38, "d22": -1.29, "d31": -1.08}, "refractive_indices_for_light_polarised": {"across c": 2.434, "along c": 2.424}, "miller_ratio_pm_per_V": 0.022}, "structure": {"cell": {"a": 5.522, "c": 13.766}, "sites": [["Ag", "6a", 0, 0, 0], ["Ta", "6a", 0, 0, 0.2511], ["O", "18b", -0.0006, 0.4417, 0.4982]], "relaxed_in": "r²SCAN", "starting_structure": "a measured one from the Crystallography Open Database"}, "ground_state": {"method": "r²SCAN", "program": "dft", "energy_above_hull_meV_per_atom": 0, "magnetic_order": "none"}, "run_times": {"this_property": ["r²SCAN DFPT Raman tensors and χ⁽²⁾ with their ground state (10 atoms, 4×4×4 k-mesh, 7×7×7 k-mesh for the density and further k-points of its own for the field's response): 56 s on 16 vCPUs (AMD EPYC)."]}}